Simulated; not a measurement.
{"formula": "BaZnZr2N4", "space_group": "Cmcm", "property": "elastic stiffness", "method": {"name": "r²SCAN, from the stresses under strains of about 1% with the atoms relaxed, at 0 K", "program": "dft", "known_error": "In our tests of r²SCAN on semiconductors and insulators without moments, the bulk modulus was typically 6% from the measured one (167 crystals), and the shear modulus 4%, mostly too high (57)."}, "notes": ["The constants are the independent ones, in Voigt's notation, with x along a and y in the plane of a and b.", "The first three moduli are a polycrystal's, as Hill's means of Reuss's and Voigt's bounds, and they give the sound speeds and the Debye temperature. The hydrostatic bulk modulus is a single crystal's, in the limit of zero pressure. The minimum conductivity is Cahill's estimate of what vibrations alone would carry in the same solid fully disordered, at high temperature, and isn't the crystal's.", "An elastically stable crystal can still have unstable vibrations."], "structure": {"cell": {"a": 3.38, "b": 11.412, "c": 11.536}, "sites": [["Ba", "4c", 0, 0.0986, 0.25], ["Zn", "4c", 0, 0.83, 0.25], ["Zr", "8f", 0, 0.3644, 0.0499], ["N", "4a", 0, 0, 0], ["N", "4c", 0, 0.4189, 0.25], ["N", "8f", 0, 0.2556, 0.5994]], "relaxed_in": "r²SCAN", "starting_structure": "a calculated one from the Alexandria database"}, "values": {"bulk_modulus_GPa": 163, "shear_modulus_GPa": 83.1, "young_modulus_GPa": 213, "poisson_ratio": 0.28, "elastically_stable": true, "elastic_constants_GPa": {"C11": 343, "C12": 80.4, "C13": 81.1, "C22": 324, "C23": 89.3, "C33": 296, "C44": 89.6, "C55": 101, "C66": 33.7}, "density_g_per_cm3": 6.59, "hydrostatic_bulk_modulus_GPa": 162, "bulk_modulus_bounds_GPa": [162, 163], "shear_modulus_bounds_GPa": [73.9, 92.4], "universal_anisotropy_index": 1.3, "bulk_over_shear_modulus": 1.96, "young_moduli_along_x_y_z_GPa": [310, 288, 261], "linear_compressibilities_along_x_y_z_per_TPa": [1.92, 1.99, 2.25], "longitudinal_sound_speed_km_per_s": 6.44, "transverse_sound_speed_km_per_s": 3.55, "mean_sound_speed_km_per_s": 3.96, "debye_temperature_K": 490, "minimum_lattice_thermal_conductivity_W_per_m_K": 1.3}, "ground_state": {"method": "r²SCAN", "program": "dft", "energy_above_hull_meV_per_atom": 0, "magnetic_order": "none"}, "notes_on_the_results": {"notes": ["The remaining notes are on the crystal's structure and ground state.", "At its size, the gap in r²SCAN is typically 20 to 40% too narrow, by our tests, and can be under half the real one."]}, "run_times": {"this_property": ["r²SCAN relaxation in a fixed cell for the elastic constants, 7 runs (16 atoms, 240 k-points): from 13 s (2 steps) to 43 s (6 steps) on 16 vCPUs (AMD EPYC), summing to 3.1 min.", "r²SCAN single point for the elastic constants (16 atoms, 240 k-points): 29 s on 4 vCPUs (Intel Xeon).", "Together these used 52 vCPU-minutes."]}}